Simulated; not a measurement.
{"property": "capture of carriers at a defect's level", "host": "bulk 2H-WS₂", "formula": "WS2", "space_group": "P6_3/mmc", "defect": "a vacancy of W", "symbol": "v_W", "level": "(0/-1)", "series": ["Capture at the levels of v_W in bulk 2H-WS₂", "Capture at the (0/-1) level of v_W in bulk 2H-WS₂, alone and with a neighbouring defect", "Capture at the (0/-1) level of defects on a site of W in bulk 2H-WS₂", "Capture at the (0/-1) level of a vacancy on a cation's site, in several hosts"], "method": "Every value is calculated by DFT, and not measured, in our plane-wave PAW DFT code. Each is under its method's name: the screened hybrid HSE06; DD-r²SCAN, which is r²SCAN with a share of 1/ε∞ = 0.092 of unscreened exact exchange; the middle-range hybrid HISS; or plain r²SCAN, whose gap is too narrow. The cell has 120 sites, on the measured lattice (Schutte et al., Journal of Solid State Chemistry, 1987, doi:10.1016/0022-4596(87)90057-0), with one mean-value k-point and smooth cutoffs centred on 330 eV (HSE06, DD-r²SCAN, HISS and r²SCAN). Each charge's start came from a search of many sites, shapes and spins in r²SCAN and HSE06, on an earlier build. HSE06 relaxed those starts. To find two states that a downhill path joins, one charge's structure is then given the other charge and relaxed. Each method relaxed both states at those spins, and followed each along the line through the minima, with closed shells kept unpolarised. Lower electronic states were searched for at both minima's structures, and not at the other points. The points take a looser SCF tolerance than the default, which moved a test's energy by under 0.2 meV. Where the carrier leaves its orbital on the defect, the difference of the two curves is extended as a straight line. Levels have Kumagai and Oba's correction (Phys. Rev. B 89, 195205), and count from that method's own band edges. Cross-sections follow Alkauskas, Yan and Van de Walle (Phys. Rev. B 90, 075202), on each method's anharmonic curves. All take HSE06's electron–phonon coupling with the bands within 26 meV of the edge, uncorrected for the cell's charge, and a point charge's Sommerfeld factor at HSE06's harmonic mean mass. That analysis is by our own code. There is no spin–orbit coupling, dispersion term, vibrational entropy or narrowing of the gap by vibrations.", "lab_check": {"result": "This kind missed most of the marks that were set before it was compared with measurements. Only its levels passed. The figures are HSE06's, mostly for Si, Ge and GaN, and no gate oxide or silicon nitride was checked.", "levels": "Passed in HSE06 and DD-r²SCAN, and missed in the other two. 55 of 57 were found, and missed by 0.13 eV on average (10% of the gap), and by up to 0.67. DD-r²SCAN's missed by 0.13, HISS's by 0.18 and r²SCAN's by 0.28. Differences within a host missed by 0.14 eV, which is 90% of their mean size, though those over 0.2 eV had the right sign in 93% of pairs. The only three in oxides (Ga₂O₃ and ZnO) were all about 0.4 eV too shallow (34 to 71% of their depth). HSE06's gaps of GaN and AlN are 8% too narrow, and the other hybrids' 5 to 16% too wide. Oxides' gaps may be further off.", "relaxation_energies": "Missed. 20 were too large by 0.17 eV on average (53% of the measured mean), as an offset and not a factor, and the other hybrids' were larger still. In GaN about 0.07 eV of that comes from how the measured ones are defined. Changes within a host were good to 28%, and those over 0.1 eV had the right sign in 96% of pairs. Ten phonon energies were 37% too low, largely as they leave out the ions beyond the cell.", "light": "Missed. All 16 energies were too low, by 0.45 eV on average (17%; DD-r²SCAN's missed by 12% and HISS's by 11%) and by up to 1.3 in ZnO, though changes over 0.2 eV within a host all had the right sign. Ten widths in GaN were within 11% on average, but their order was unreliable.", "cross_sections": "Missed badly. 30 of 44 got a value. The 16 that release under three times their relaxation energy were off by a median factor of 10, and by up to 10⁵. The other 14 were off by a median factor of about 6,000, and by up to 10¹⁰ or more, nearly all too low, as were all 7 at attractive centres.", "barriers": "Missed. The cross-sections' own had a value for only 11, which missed by 0.02 eV on average, or as much as their size. Of the 16 classical barriers on the curves, 8 were under 0.1 eV, and the rest were 0.12 to 2.3 eV. So a high barrier or a small cross-section here doesn't show that the real capture is slow."}, "known_error": "A random sample, of 69 levels of 25 defects, was repeated in HSE06 in a cell about twice as large, at one k-point. In gaps over 2 eV the levels moved by 0.3% of the gap on average, the relaxation energies by 1.5% of their mean and the barriers by 5% of theirs. In narrower gaps those were 1.3%, 7% and 27%, the last mostly in a few cases. Cross-sections typically moved under twofold, but at worst by over 10⁵ (in Ge). By the later, fuller set of those repeats, about one in nine distances between the minima, and one in seven Huang–Rhys factors, moved by 10% or more. Searching 26 crossings in all coordinates changed their barriers by about 20% of their mean, and lowered 5 by over 0.1 eV. In a small cell, VASP's HSE06 repeated 172 sums of the two relaxation energies to 0.3% of their mean in the wider gaps, and to 0.5% in the narrower. In one more it ended in another electronic state, and was 55% higher. A barrier that rests on an extended curve is rough. Searching 61 defects again, with three times the random moves, found a lower state at 7 of their 183 stable charges (4%).", "definitions": "Q is the mass-weighted distance along the straight line from the higher charge's minimum (x = 0) to the lower's (x = 1). A charge's relaxation energy is its energy at the other's structure above its own minimum. Its phonon energy is from the cell's curvature along Q about that minimum, and its Huang–Rhys factor counts the phonons in its relaxation. A barrier on the curves is the least classical energy at which the two states meet, with the carrier at its band's edge. Tunnelling or a crossing off the line can make a real activation energy far lower, and a repulsive centre's field adds to it. Marcus's is (released − λ)²/4λ, for the mean relaxation energy λ, where the two are within twofold. A capture is inverted if it releases more than the final charge's relaxation energy. Light's energies are vertical ones, between the level and that band's edge. They're given where they lie in the gap and both charges keep the carrier on the defect, and don't show that it glows. A width is at half height, for a Gaussian. It takes one vibration along the line for all those in the cell, and so is narrower than they would give wherever soft and stiff ones both take part. A cross-section is for direct capture by many phonons alone, into one final structure, and is the coefficient over √(3kT/m), with the density-of-states mass. It leaves out capture through excited or hydrogen-like states, other vibrations, Auger capture and light, so a real one can be far larger. The carrier is taken to be in its band, though many oxides trap holes by themselves. A host's atom between the sites, with an empty site beside it, has sometimes just swung aside by about 1 Å, with its bonds whole. A small v is a vacancy.", "notes_with_values_in_HSE06_unless_they_name_another_method": ["Some of these results are doubtful; see the notes after them."], "band_gap_eV": {"HSE06": 1.51, "DD-r²SCAN": 1.51, "HISS": 1.65, "r²SCAN": 1.09}, "level_above_valence_band_eV": {"HSE06": 0.23, "DD-r²SCAN": 0.26, "HISS": 0.23, "r²SCAN": 0.1}, "distance_between_the_minima_u½Å": {"HSE06": 1.67, "DD-r²SCAN": 1.54, "HISS": 1.52, "r²SCAN": 1.38}, "longest_move_of_an_atom_Å": {"HSE06": 0.07, "DD-r²SCAN": 0.06, "HISS": 0.06, "r²SCAN": 0.06}, "states": [{"charge": 0, "net_spin_μB": 0, "structure_in_HSE06": "A 6-fold site of W is empty.", "relaxation_energy_eV": {"HSE06": 0.07, "DD-r²SCAN": 0.07, "HISS": 0.09, "r²SCAN": 0.06}, "phonon_energy_meV": {"HSE06": 16, "DD-r²SCAN": 16, "HISS": 18, "r²SCAN": 16}, "Huang_Rhys_factor": {"HSE06": 4.8, "DD-r²SCAN": 4.3, "HISS": 5.0, "r²SCAN": 3.6}}, {"charge": -1, "net_spin_μB": 1, "structure_in_HSE06": "A 6-fold site of W is empty.", "relaxation_energy_eV": {"HSE06": 0.09, "DD-r²SCAN": 0.08, "HISS": 0.08, "r²SCAN": 0.06}, "phonon_energy_meV": {"HSE06": 17, "DD-r²SCAN": 17, "HISS": 18, "r²SCAN": 17}, "Huang_Rhys_factor": {"HSE06": 5.3, "DD-r²SCAN": 4.5, "HISS": 4.6, "r²SCAN": 3.7}}], "electron_capture": {"reaction": "v_W(0) + e⁻ → v_W(-1)", "centre": "neutral", "energy_released_eV": {"HSE06": 1.28, "DD-r²SCAN": 1.25, "HISS": 1.42, "r²SCAN": 0.98}, "barrier_rests_on_an_extended_curve_in": "HSE06, DD-r²SCAN, HISS and r²SCAN", "barrier_on_the_curves_eV": {"HSE06": "over 2.5", "DD-r²SCAN": "over 2.5", "HISS": "over 2.5", "r²SCAN": "over 2.5"}, "Marcus's_barrier_eV": {"HSE06": "over 2.5", "DD-r²SCAN": "over 2.5", "HISS": "over 2.5", "r²SCAN": "over 2.5"}, "emitted_light_eV": {"HSE06": 1.19, "DD-r²SCAN": 1.17, "HISS": 1.34, "r²SCAN": 0.92}, "its_width_at_0_K_eV": {"r²SCAN": 0.07}, "absorbed_light_that_frees_the_carrier_eV": {"HSE06": 1.36, "DD-r²SCAN": 1.32, "HISS": 1.51, "r²SCAN": 1.04}, "doubts_on_the_cross_section": "In HSE06 the capture releases over three times its relaxation energy, where one vibration gives far too little, and other routes usually take over.", "direct_multiphonon_cross_section_at_300_K_cm²": {"HSE06": "under 1e-24", "DD-r²SCAN": "under 1e-24", "HISS": "under 1e-24", "r²SCAN": "under 1e-24"}, "in_HSE06": {"coupling_eV_per_u½Å": 0.007, "coupling_taken_at": "v_W(-1)", "Sommerfeld_factor_at_300_K": 1.0}}, "hole_capture": {"reaction": "v_W(-1) + h⁺ → v_W(0)", "centre": "attractive", "energy_released_eV": {"HSE06": 0.23, "DD-r²SCAN": 0.26, "HISS": 0.23, "r²SCAN": 0.1}, "barrier_rests_on_an_extended_curve_in": "HSE06, DD-r²SCAN and r²SCAN", "barrier_on_the_curves_eV": {"HSE06": "0.1 to 0.4, by where the extension begins", "DD-r²SCAN": "0.1 to 0.4, by where the extension begins", "HISS": 0.05, "r²SCAN": 0.01}, "Marcus's_barrier_eV": {"HSE06": 0.07, "DD-r²SCAN": 0.12, "HISS": 0.06, "r²SCAN": 0.01}, "emitted_light_eV": {"HSE06": 0.16, "DD-r²SCAN": 0.19, "HISS": 0.13}, "its_width_at_0_K_eV": {"HSE06": 0.07, "DD-r²SCAN": 0.07, "HISS": 0.1}, "absorbed_light_that_frees_the_carrier_eV": {"HSE06": 0.32, "DD-r²SCAN": 0.33, "HISS": 0.31, "r²SCAN": 0.17}, "doubts_on_the_cross_section": "An attractive centre often captures much faster through its hydrogen-like states.", "direct_multiphonon_cross_section_at_300_K_cm²": {"HISS": 4.1e-14}, "in_HSE06": {"coupling_eV_per_u½Å": 0.048, "coupling_taken_at": "v_W(-1)", "Sommerfeld_factor_at_300_K": 12.0}}, "agreement_between_methods": {"the_level_lies": {"in the gap's lower half": "HSE06, DD-r²SCAN, HISS and r²SCAN"}, "the_lower_barrier_on_the_curves_is": {"the hole's": "HISS and r²SCAN"}, "the_electron's_capture_is": {"inverted": "HSE06, DD-r²SCAN, HISS and r²SCAN"}, "the_hole's_capture_is": {"inverted": "HSE06, DD-r²SCAN, HISS and r²SCAN"}, "range_of_λ_among_the_hybrids_as_percent_of_its_mean": 16}, "atoms_in_HSE06": {"orbital_that_takes_the_carrier": "By Löwdin's projections at x = 0.5 and one k-point, which can make like atoms differ, it has 19% on W1 (mostly d), 17% on W5 (mostly d), 11% on W3 (mostly d) and 10% on W6 (mostly d), and 4% on the half of the atoms that is furthest from the defect.", "bonds_and_near_distances_that_change_most_Å_from_0_to_-1": ["S1–S2 4.462 → 4.519", "S5–W3 2.384 → 2.331", "W6–S6 2.381 → 2.331", "S5–W1 2.319 → 2.367", "S6–W5 2.321 → 2.367", "S4–S3 4.478 → 4.521", "S1–S4 4.511 → 4.469", "S3–W2 2.387 → 2.347", "W4–S2 2.386 → 2.346"], "shortest_distances_between_a_vacancy's_neighbours_Å": ["S–S 3.10 → 3.08 (3.13 in the perfect crystal)", "S–S 3.10 → 3.08 (3.13 in the perfect crystal)", "S–S 3.10 → 3.12 (3.13 in the perfect crystal)", "S–S 3.27 → 3.23 (3.15 in the perfect crystal)", "S–S 3.27 → 3.24 (3.15 in the perfect crystal)", "S–S 3.25 → 3.28 (3.15 in the perfect crystal)"], "columns": "atom | place at x = 0, in Å from the defect's middle | move to x = 1, in Å | moments at x = 0 and 1, in μB | Bader charges likewise", "nearest_atoms": ["S1 | -1.64 0.91 -1.54 | 0.03 0.01 0.00 | 0.00 0.01 | -0.64 -0.67", "S2 | -0.02 -1.88 1.54 | 0.03 -0.06 0.02 | 0.00 0.05 | -0.64 -0.67", "S3 | 0.03 -1.88 -1.55 | -0.03 -0.05 0.00 | 0.00 0.05 | -0.64 -0.67", "S4 | 1.66 0.92 1.54 | -0.03 0.02 -0.01 | 0.00 0.01 | -0.64 -0.67", "S5 | -1.62 0.97 1.56 | 0.01 -0.04 -0.03 | 0.00 0.00 | -0.64 -0.67", "S6 | 1.63 0.97 -1.55 | -0.01 -0.03 0.02 | 0.00 0.01 | -0.65 -0.67", "W1 | -1.64 2.71 0.03 | 0.04 0.02 -0.03 | 0.00 0.26 | 1.60 1.55", "W2 | -1.52 -2.77 0.02 | 0.00 -0.02 -0.02 | 0.00 0.00 | 1.59 1.60", "W3 | -3.17 0.07 -0.01 | 0.02 0.02 0.01 | 0.00 0.13 | 1.59 1.57", "W4 | 1.53 -2.77 -0.03 | 0.00 -0.02 0.03 | 0.00 0.00 | 1.59 1.60", "W5 | 1.65 2.71 -0.02 | -0.04 0.03 0.02 | 0.00 0.24 | 1.59 1.55", "W6 | 3.18 0.07 0.01 | -0.02 0.03 -0.01 | 0.00 0.12 | 1.60 1.58"]}, "curves_in_HSE06": {"columns": "x | Q in u½Å | the cell's energy in eV above its own minimum, of v_W(0) | of v_W(-1). Brackets mark a point that the curve leaves out, as one charge's electrons are changing their state there or before it, and a dash one that wasn't obtained.", "points": ["-4.82 | -8.07 | 2.608 | –", "-3.65 | -6.12 | 1.417 | –", "-2.53 | -4.23 | 0.633 | –", "-1.33 | -2.23 | 0.160 | (0.241)", "0.00 | 0.00 | 0.000 | (0.089)", "0.25 | 0.42 | 0.005 | 0.052", "0.50 | 0.84 | 0.019 | 0.023", "0.75 | 1.26 | 0.043 | 0.006", "1.00 | 1.67 | 0.075 | 0.000", "2.22 | 3.72 | 0.342 | 0.149", "3.43 | 5.74 | (0.846) | 0.624", "4.55 | 7.62 | – | 1.437", "5.63 | 9.43 | – | 2.622"]}, "host_crystal": {"primitive_cell_Å": ["3.1530 0.0000 0.0000", "-1.5765 2.7306 0.0000", "0.0000 0.0000 12.3230"], "supercell_matrix": [[0, -4, 0], [1, 0, 1], [-5, -3, 0]], "nearest_image_Å": 12.6, "means_over_directions_in_r²SCAN": {"optical_permittivity": 10.84, "static_permittivity": 10.9}, "masses_of_one_band_and_valley_in_HSE06": {"electron": {"density_of_states": 0.49, "harmonic_mean": 0.48}, "hole": {"density_of_states": 0.6, "harmonic_mean": 0.59}}}, "notes_on_the_results": {"notes_with_values_in_HSE06_unless_they_name_another_method": ["In HSE06, DD-r²SCAN and HISS the carrier changes its orbital on the defect between the minima. The curves keep to one orbital, so barriers beyond that change are less sure.", "In DD-r²SCAN the range of the hole's barrier includes an extension from a point at which two orbitals seem to mix, which tends to be too high."]}, "run_times": ["HSE06 relaxation and search for lower electronic states in our DFT code, 3 runs (119 atoms): 26 to 28 s each on one H100.", "HSE06 in our DFT code: both charges' relaxations, the points of both curves, and the searches for lower electronic states (119 atoms): 151 s on one H100.", "HSE06 relaxation of the perfect supercell, and band edges in the primitive cell, in our DFT code (120 atoms): 12 s on one H100.", "HSE06 electron–phonon couplings with the band edges in our DFT code (119 atoms): 102 s on one H100.", "DD-r²SCAN in our DFT code: both charges' relaxations, the points of both curves, and the searches for lower electronic states (119 atoms): 173 s on one H100.", "DD-r²SCAN relaxation of the perfect supercell, and band edges in the primitive cell, in our DFT code (120 atoms): 12 s on one H100.", "HISS in our DFT code: both charges' relaxations, the points of both curves, and the searches for lower electronic states (119 atoms): 279 s on one H100.", "HISS relaxation of the perfect supercell, and band edges in the primitive cell, in our DFT code (120 atoms): 24 s on one H100.", "r²SCAN in our DFT code: both charges' relaxations, the points of both curves, and the searches for lower electronic states (119 atoms): 715 s on 32 vCPUs (AMD EPYC 9755).", "r²SCAN relaxation of the perfect supercell, and band edges in the primitive cell, in our DFT code (120 atoms): 13 s on 32 vCPUs (AMD EPYC)."]}